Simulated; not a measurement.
{"formula": "SrNi6Sn6", "space_group": "Immm", "property": "electric field gradients and quadrupole couplings", "method": {"name": "r²SCAN", "program": "our DFT code", "known_error": "In our tests on 74 crystals, 83 quadrupole couplings of various elements lay typically 10% from the measured ones, and within 25% four times in five, though small ones can be far off."}, "notes": ["The gradients are for atoms at rest. Vzz is the tensor's principal value of largest size. A coupling is the size of eQVzz/h, for the isotope's tabulated quadrupole moment Q (Stone, IAEA, INDC(NDS)-0833, 2021). A site's number counts its element's sites in the structure's order.", "Spin–orbit coupling is left out, which can move the gradients at and beside Sn. In our tests it moved some heavy elements' by next to nothing, and Bi's in Bi₂Se₃ by over half."], "caution": "Some of these results are doubtful; see the notes after them.", "values": {"sites": {"Sr": {"Vzz_1e21_V_per_m2": -2.51, "asymmetry": 0.14, "isotope": "87Sr", "quadrupole_coupling_size_MHz": 18.5, "highest_NQR_line_MHz": 3.07}, "Ni1": {"Vzz_1e21_V_per_m2": 1.61, "asymmetry": 0.9, "Vzz_axis": "along b", "isotope": "61Ni", "quadrupole_coupling_size_MHz": 6.31, "highest_NQR_line_MHz": 3.55}, "Ni2": {"Vzz_1e21_V_per_m2": 1.74, "asymmetry": 0.5, "Vzz_axis": "at 39° to its shortest bond (to Sn)", "isotope": "61Ni", "quadrupole_coupling_size_MHz": 6.83, "highest_NQR_line_MHz": 3.55}, "Sn1": {"Vzz_1e21_V_per_m2": -11.7, "asymmetry": 0.08}, "Sn2": {"Vzz_1e21_V_per_m2": -18.2, "asymmetry": 0.69}, "Sn3": {"Vzz_1e21_V_per_m2": -16.0, "asymmetry": 0.86}}}, "structure": {"cell": {"a": 5.427, "b": 8.68, "c": 9.361}, "sites": [["Sr", "2a", 0, 0, 0], ["Ni", "4h", 0, 0.2497, 0.5], ["Ni", "8k", 0.25, 0.25, 0.25], ["Sn", "4g", 0, 0.3388, 0], ["Sn", "4i", 0, 0, 0.3386], ["Sn", "4j", 0.5, 0, 0.1733]], "relaxed_in": "r²SCAN", "starting_structure": "a calculated one from the Alexandria database"}, "ground_state": {"method": "r²SCAN", "program": "our DFT code", "energy_above_hull_meV_per_atom": 128, "magnetic_order": "none"}, "notes_on_the_results": {"notes": ["At Ni2, a coarser mesh of k-points changes the gradient by 6%.", "By Löwdin's projections, Ni1's d orbitals hold 8.95 electrons, and dxy + dx²−y² − (dxz + dyz)/2 − dz² is +0.01, with z along the axis of Vzz; Ni2's d orbitals hold 8.95 electrons, and dxy + dx²−y² − (dxz + dyz)/2 − dz² is +0.01, with z along the axis of Vzz. These counts move charge from anions to cations, so they compare only between sites with like neighbours, and to about 0.03 electron. A positive imbalance makes Vzz more positive, but uneven p orbitals, which aren't counted, often outweigh it.", "The gradient at Ni1 and Ni2 is less sure than the known error says. In our repeats of gradients over 0.3 × 10²¹ V/m² that passed our other checks, our DFT code's and VASP's sizes differed by over a quarter at 17 of 48 sites of Ni and 12 of 44 of Ir, against 4% of all others.", "At Sr, Sn1, Sn2 and Sn3, a coarser mesh of k-points may change the gradient by up to a quarter, or by 0.04 × 10²¹ V/m² where it is small.", "Where the asymmetry is near 1, Vzz's sign and axis say little."]}, "run_times": {"this_property": ["Our DFT code, r²SCAN single point with electric field gradients, 2 runs (13 atoms): 16 s (500 k-points) and 32 s (1,008 k-points) on 16 vCPUs (Intel Xeon).", "Our DFT code, r²SCAN single point (13 atoms, 500 k-points): 27 s on 16 vCPUs (Intel Xeon).", "Together these used 20 vCPU-minutes."]}}